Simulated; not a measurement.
{"formula": "Pt8Ga2Sn", "space_group": "C2/m", "property": "plasma frequency and Fermi velocity", "method": {"name": "r²SCAN", "program": "The DFT code and BoltzTraP2 26.3.1", "known_error": "In our tests on 28 metals, its plasma frequencies missed the measured ones by 13% in the median and were mostly too high, most of all in the magnets Fe and FeSn, at 1.7 and 2.6 times the measured."}, "notes": ["BoltzTraP2 interpolated the bands from 7352 irreducible k-points. The sums over the Fermi surface are at 300 K, without spin–orbit coupling. The plasma frequency is Drude's, unscreened. All electrons are taken to have one mean free path λ, which isn't calculated. Correlations that make electrons heavier are left out."], "values": {"plasma_frequency_eV": 4.13, "rms_fermi_velocity_1e5_m_per_s": 4.68, "resistivity_times_mean_free_path_1e-16_ohm_m2": 14.8, "lowest_plasma_frequency_eV": 3.77, "highest_plasma_frequency_eV": 4.71, "resistivity_times_mean_free_path_along_best_axis_1e-16_ohm_m2": 12.1, "resistivity_times_mean_free_path_along_worst_axis_1e-16_ohm_m2": 17.2}, "structure": {"cell": {"a": 14.274, "b": 3.955, "c": 6.397, "beta": 106.72}, "sites": [["Pt", "4i", 0.0957, 0, 0.4794], ["Pt", "4i", 0.1759, 0, 0.9398], ["Pt", "4i", 0.3327, 0, 0.7403], ["Pt", "4i", 0.4641, 0, 0.2647], ["Ga", "4i", 0.2903, 0, 0.3273], ["Sn", "2a", 0, 0, 0]], "relaxed_in": "r²SCAN", "starting_structure": "a calculated one from the Alexandria database"}, "ground_state": {"method": "r²SCAN", "program": "dft", "energy_above_hull_meV_per_atom": 84, "magnetic_order": "none"}, "notes_on_the_results": {"notes": ["The plasma frequency is 4.71 eV at 3° from c, 3.85 along b and 3.77 at 3° from the normal to the bc plane, with a root mean square of 4.13. On their own k-mesh, these sums have 0.47 states per eV and atom at the Fermi level.", "The resistivity times λ is 12.1 × 10⁻¹⁶ Ω m² at 4° from c, 16.3 along b and 17.2 at 4° from the normal to the bc plane, with a harmonic mean of 14.8."]}, "run_times": {"this_property": ["r²SCAN single point with band energies, 17 runs (11 atoms, 270 k-points): from 13 s (bands at 121 k-points) to 46 s (bands at 1,050 k-points) on 16 vCPUs, summing to 9.3 min.", "BoltzTraP2, band interpolation and Boltzmann transport, 4 runs (11 atoms, 7 bands): from 6 s (121 irreducible k-points) to 41 s (2,646 irreducible k-points) on 4 vCPUs (AMD EPYC), summing to 67 s.", "BoltzTraP2, band interpolation and Boltzmann transport (11 atoms, 7 bands, 7,352 irreducible k-points): 2.5 min on 32 vCPUs (AMD EPYC).", "Together these used 3.9 vCPU-hours."]}}